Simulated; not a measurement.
{"formula": "CaMgSe2", "space_group": "R3m", "property": "band gap", "method": {"name": "HSE06, without phonons or spin–orbit coupling, but for the values that name the coupling", "program": "dft", "known_error": "In our tests on 150 semiconductors to which it gave 1 to 4 eV, HSE06 missed the measured gap by 0.3 eV on average, and was up to about 1 eV too narrow in ionic ones."}, "notes": ["HSE06's band edges were sought on its k-mesh, at points where the ground state's bands lie at or near their edges, and where its own levels pointed to a narrower gap. So a place that symmetry doesn't fix is usually taken from those bands, and is only rough.", "In our tests on 16 gaps under 4 eV, HSE06 with the coupling was 0.2 eV narrower than measured on average, and it can be 1 eV narrower in an ionic crystal.", "Coordinates of k are in the reciprocal axes of the conventional cell."], "structure": {"cell": {"a": 3.969, "c": 20.575}, "sites": [["Ca", "3a", 0, 0, 0], ["Mg", "3a", 0, 0, 0.1689], ["Se", "3a", 0, 0, 0.576], ["Se", "3a", 0, 0, 0.7589]], "relaxed_in": "r²SCAN", "starting_structure": "a calculated one from the Alexandria database"}, "values": {"band_gap_eV": 3.06, "gap_type": "indirect", "valence_top_at": "Γ", "conduction_bottom_at": "near k = (0.45, 0, 0.83)", "least_direct_gap_eV": 3.37, "least_direct_gap_at": "Γ", "band_gap_with_spin_orbit_eV": 3.0}, "ground_state": {"method": "r²SCAN", "program": "dft", "energy_above_hull_meV_per_atom": 109, "band_gap_eV": 2.62, "magnetic_order": "none"}, "notes_on_the_results": {"notes": ["The gap with spin–orbit coupling is HSE06's, less the 0.06 eV that the coupling takes from the gap in r²SCAN on this structure."]}, "run_times": {"this_property": ["HSE06 single point with band energies (4 atoms, 108 k-points, bands at 4 k-points): 26 s on 16 vCPUs (Intel Xeon).", "r²SCAN+SOC single point with band energies (4 atoms, 108 k-points, with a search for the band edges over many further k-points): 12 s on 16 vCPUs (Intel Xeon).", "Together these used 10 vCPU-minutes.", "Of these, the runs added for a study of the band edges with spin–orbit coupling (methods run: r²SCAN+SOC) used 3.2 vCPU-minutes.", "A calculation may also rest on runs that weren't added for it."]}}